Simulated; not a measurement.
{"formula": "Zr2Cu", "space_group": "I4/mmm", "property": "surface energy and work function", "of": {"face": "(1 0 1)", "terminations": ["Cu, with Zr at 1.07 Å beneath it as cut", "Zr, with Zr at 0.95 Å beneath it as cut"]}, "method": {"name": "r²SCAN on a slab", "program": "dft", "known_error": "In our r²SCAN tests, work functions were 0.2 eV too low on average and up to 0.7 (37 faces of 16 crystals), and five elements' mean surface energies within 21% of measurement; compounds' are untested."}, "notes": ["The surface stress is rough: in our test on one face of a metal, it went from 0.8 to 1.9 N/m with the mesh and the thickness.", "The slab's two sides differ, so its energy and stress are their means, and any pair of numbers is in the order of the terminations.", "The slab is bare and stoichiometric. A learned potential (PET-OMat) chose its cut and starting positions, from which r²SCAN relaxed it, with its middle held. A reconstruction may have been missed, and no other thickness was tried."], "caution": "The crystal's structure or ground state is in some doubt; see the notes after the results.", "structure": {"cell": {"a": 3.218, "c": 11.191}, "sites": [["Zr", "4e", 0, 0, 0.3463], ["Cu", "2a", 0, 0, 0]], "relaxed_in": "r²SCAN", "starting_structure": "a measured one from the Crystallography Open Database", "slab": {"atoms": 15, "thickness_A": 15.5, "surface_cell": {"a": 3.22, "b": 6.04, "gamma": 105.4}}}, "values": {"mean_surface_energy_J_per_m2": 2.02, "work_function_eV": [3.98, 3.54], "mean_tensile_surface_stress_averaged_over_directions_N_per_m": 1.8, "outer_atoms_move_out_from_slab_middle_A": [{"Cu": -0.32}, {"Zr": -0.14}]}, "ground_state": {"method": "r²SCAN", "program": "dft", "energy_above_hull_meV_per_atom": 0, "magnetic_order": "none"}, "notes_on_the_results": {"notes": ["The cut breaks 21.3 Zr–Cu (2.85 Å), 21.3 Zr–Zr (3.13 to 3.22 Å) and 5.3 Cu–Cu (3.22 Å) bonds per nm², for the two new faces together.", "Another cut of this face gives 1.99 J/m².", "The remaining notes are on the crystal's structure and ground state.", "Learned potentials relaxed some other structures of this formula and put them higher, and DFT didn't calculate them, so one may still be lower."]}, "run_times": {"this_property": ["The learned potential PET-OMat, first guess at the structure, which DFT may not use (3 atoms): 8 s on 4 vCPUs (AMD EPYC).", "The learned potential PET-OMat, screening and relaxations of candidate slabs, 3 runs (at most 112 atoms): from 26 s (1 face) to 75 s (13 faces) on 16 vCPUs, summing to 2.1 min.", "r²SCAN relaxation in a fixed cell, 5 runs (cell with vacuum): from 13 s (9 atoms, 144 k-points, 5 steps) to 86 s (30 atoms, 48 k-points, 9 steps) on 16 vCPUs (AMD EPYC), summing to 3.5 min.", "r²SCAN single point, 5 runs: from 27 s (6 atoms, 1,836 k-points) to 59 s (15 atoms, 153 k-points, cell with vacuum) on 16 vCPUs (AMD EPYC), summing to 3.3 min.", "r²SCAN single point, 5 runs: from 27 s (3 atoms, 3,468 k-points) to 47 s (3 atoms, 3,213 k-points) on 4 vCPUs (AMD EPYC), summing to 3.1 min.", "Together these used 2.6 vCPU-hours.", "These runs were for 5 cuts of its faces together."]}}